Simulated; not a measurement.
{"formula": "Rb2PaUS6", "space_group": "Fm-3m", "property": "refractive index and optical absorption", "method": {"name": "r²SCAN+rVV10 by independent particles, moved to HSE06's gap, without excitons, local fields, phonons or spin–orbit coupling", "program": "dft", "known_error": "We have no test on magnets, and in our tests on 54 other crystals with direct gaps over 1.2 eV, it missed the refractive index measured below the gap by 3% on average."}, "notes": ["Spin–orbit coupling, which is left out, splits a partly filled f shell, and may change the gap and this spectrum markedly.", "The onsets share the error of HSE06's gap. We have no test on such magnets, and in our tests on four magnetic dioxides of actinides HSE06 missed the measured gap by 0.3 eV on average.", "The remaining notes are on the crystal's structure and ground state.", "Few compounds of Pa have been made, so a missing competing phase is likelier than usual.", "A partly filled 5f shell has several states in r²SCAN, and a calculation can end in one that is up to 0.1 eV per atom above the lowest, with another gap and another ranking of the magnetic orders.", "The ground state's moments on uranium are the spins alone, without the orbital moments that spin–orbit coupling brings. The real moments on uranium, and their order, may be quite different, or they may vanish.", "r²SCAN puts the filled 5f levels of uranium too high and the empty ones too low, so the real gap may be much wider than r²SCAN's.", "With spin–orbit coupling a gap in r²SCAN+rVV10 is usually too narrow, so it needn't be nearer the real one than the gap without.", "r²SCAN+rVV10 can choose the wrong magnetic order, or give one to a crystal that really has none."], "caution": "Some of these results are doubtful; see the notes after them.", "values": {"refractive_index_at_long_wavelengths": 2.71, "electronic_permittivity": 7.33, "refractive_index_at_589_nm": 3.21, "abbe_number": null, "onset_of_direct_absorption_at_1_per_μm_eV": 1.68, "onset_above_band_gap_eV": 0.03, "onset_of_direct_absorption_at_10_per_μm_eV": 1.79, "direct_absorption_at_589_nm_per_μm": 18, "efficiency_of_an_ideal_solar_cell_0.5_μm_thick_by_direct_absorption_percent": 29.1}, "structure": {"cell": {"a": 10.424}, "sites": [["Rb", "8c", 0.25, 0.25, 0.25], ["Pa", "4a", 0, 0, 0], ["U", "4b", 0.5, 0.5, 0.5], ["S", "24e", 0.251, 0, 0]], "relaxed_in": "r²SCAN+rVV10", "starting_structure": "a calculated one from the Alexandria database"}, "ground_state": {"method": "r²SCAN+rVV10", "program": "dft", "energy_above_hull_meV_per_atom": 1, "magnetic_order": "antiferromagnetic"}, "notes_on_the_results": {"notes": ["Every transition is moved up by 0.61 eV, which makes the least direct gap 1.65 eV, as in HSE06. That is also its band gap.", "The transition across r²SCAN+rVV10's least direct gap is weak: its Kane energy 2|p|²/m is 0.59 eV, as a mean over polarisations. That is summed over the 3 transitions within about 0.03 eV of the lowest. The first transition at that point whose mean Kane energy is 1 eV or more lies 0.05 eV higher.", "The polarisations' onsets lie close together: their spread, from where one reaches 1 per μm to where all do, is 0.04 eV.", "Up to 9 eV, the mean ε₂, smoothed by 0.1 eV, has peaks of 6.5 at 2.3 eV, 8.3 at 4.5 eV and 5.1 at 8.2 eV.", "Light of 589 nm lies above the direct gap, so the index there is the real part of a complex one, which we haven't tested and which can change fast with the wavelength. The mean index doesn't rise from 656 nm to 486, where it is 3.35 and 2.70, so it has no Abbe number.", "Sunlight (AM1.5G) offers 24.0 mA/cm² above the band gap of 1.65 eV, of which a film 500 nm thick on a mirror, with no reflection at its front, absorbs 23.4. With only the radiative loss of a perfect absorber with that gap, a film's efficiency would be 29.1%.", "In a magnet one shift for all transitions is crude, and those within an ion's own shell, which colour many such crystals, are missing. Its magnetic order, with its orbitals, has less symmetry than the given structure, and so adds to any difference between polarisations. Domains, or warmth, would average that part out. With Pa and uranium, spin–orbit coupling could lower the edge by anything from almost nothing to about 1.2 eV, and no value from this spectrum is corrected for that. If p, d or f levels of Pa and uranium form a band edge, spin–orbit coupling mixes them, which can brighten a weak or forbidden transition, though not one that parity forbids. r²SCAN+rVV10 misplaces the f levels of Pa and uranium, so the transitions from or to them are unreliable.", "The order of its spins splits polarisations that the given structure makes alike, so the spread of the onsets is unsure, and the birefringence may owe something to that order."]}, "run_times": {"this_property": ["HSE06 single point with band energies (20 atoms, 16 k-points, bands at 3 k-points, spin-polarised): 7.2 min on 16 vCPUs (Intel Xeon).", "HSE06 single point with band energies (20 atoms, 16 k-points, bands at 3 k-points, spin-polarised): 4.4 min on 32 vCPUs (AMD EPYC).", "PBEsol+U single point, 3 runs (20 atoms, 4 k-points, spin-polarised): 16 to 57 s each on 4 vCPUs, summing to 93 s.", "PBEsol+U search for the lowest filling of the orbitals (20 atoms, 4 k-points, spin-polarised, light settings): 1.9 min on 4 vCPUs (AMD EPYC).", "r²SCAN+rVV10 single point with independent-particle optics, 2 runs (20 atoms, 64 k-points, spin-polarised): 44 s (1 k-point for the optics, 79 empty bands) and 10 min (149 empty bands, k·p interpolation between the k-points) on 16 vCPUs.", "Together these used 7.4 vCPU-hours."]}}